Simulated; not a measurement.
{"formula": "Os3Al2Si3", "space_group": "P-1", "property": "relaxed structure and formation energy", "method": {"name": "r²SCAN", "program": "our DFT code", "known_error": "On alloys and other crystals with few anions or none in our tests, it missed measured formation enthalpies by 0.05 eV per atom and volumes by 1.5% on average. Its competing phases and elements may have used any of our builds. Put on one zero, their energies agreed within 0.13 meV per atom in nine of ten, but about one magnetic run in fifty ended in another state."}, "notes": ["A learned potential took the relaxation's first steps, and DFT finished it. No distortion of lower symmetry was looked for, except any that an order of spins or orbitals brings, so the crystal may be unstable against one.", "The values with spin–orbit coupling rest on a further run, with no atom moved. All the others leave it out. In our tests on six compounds, our DFT code and VASP differed by 0.01 eV per atom on average in the coupling's effect on the formation energy.", "The hull is built from a list of measured and predicted phases of these elements, in the same method. Most of those were relaxed by a learned potential and then loosely by DFT, which in a few left the potential's cell as it was.", "In our tests the cohesive energies of 22 transition metals missed by 0.4 eV per atom on average, and a compound carries its elements' errors in proportion.", "A label such as Os1 counts that element's sites, in the structure's order.", "The formation energy is relative to hcp Os, fcc Al and diamond Si.", "Our list of phases has no other structure of this formula, so none was compared.", "In an intermetallic compound, boride, carbide or silicide of a transition metal, the gap in r²SCAN can be too wide as well as too narrow."], "caution": "Some of these results are doubtful; see the notes after them.", "structure": {"cell": {"a": 4.765, "b": 6.693, "c": 7.889, "alpha": 103.27, "beta": 106.27, "gamma": 100.35}, "sites": [["Os", "2i", 0.0417, 0.288, 0.4258], ["Os", "2i", 0.1408, 0.3205, 0.0591], ["Os", "2i", 0.367, 0.0244, 0.2341], ["Al", "2i", 0.0475, 0.6448, 0.2658], ["Al", "2i", 0.4262, 0.6736, 0.064], ["Si", "2i", 0.1956, 0.9767, 0.8901], ["Si", "2i", 0.2644, 0.0226, 0.521], ["Si", "2i", 0.4592, 0.585, 0.6474]], "relaxed_in": "r²SCAN", "before_relaxation": {"source": "a guess, made by putting other elements into another crystal's structure, and relaxing or resizing it with learned potentials", "space_group": "P-1", "cell": {"a": 4.766, "b": 6.707, "c": 7.89, "alpha": 103.43, "beta": 105.86, "gamma": 100.76}, "sites": [["Os", "2i", 0.0405, 0.288, 0.4243], ["Os", "2i", 0.1377, 0.3241, 0.0601], ["Os", "2i", 0.3721, 0.0253, 0.2354], ["Al", "2i", 0.0487, 0.6488, 0.2649], ["Al", "2i", 0.4241, 0.6746, 0.0578], ["Si", "2i", 0.1909, 0.9793, 0.89], ["Si", "2i", 0.2654, 0.0249, 0.5201], ["Si", "2i", 0.4588, 0.5852, 0.649]]}}, "values": {"formation_energy_eV_per_atom": -0.54, "energy_above_hull_meV_per_atom": 0, "cohesive_energy_eV_per_atom": 6.23, "band_gap_eV": 0.68, "gap_is_direct": true, "least_direct_gap_eV": 0.68, "density_g_per_cm3": 10.38, "volume_Å3_per_atom": 14.18, "magnetic_order": "none", "formation_energy_with_spin_orbit_eV_per_atom": -0.513, "band_gap_with_spin_orbit_eV": 0.66, "least_direct_gap_with_spin_orbit_eV": 0.66, "dimensions_of_bonding": 3, "is_polar": false, "nearest_neighbours_Å": {"Os–Si": 2.34, "Os–Al": 2.49}, "neighbours": {"Os1": "6 Si at 2.38 to 2.64 Å, 2 Al at 2.54 and 2.95 Å and 4 Os at 2.95 to 3.12 Å", "Os2": "3 Si (1 at 2.41, 1 at 2.48 and 1 at 2.50 Å), 5 Al at 2.49 to 2.61 Å and 4 Os at 2.86 to 3.15 Å", "Os3": "6 Si at 2.34 to 2.58 Å, 2 Al at 2.53 and 2.82 Å and 4 Os at 2.86 to 3.12 Å", "Al1": "5 Os at 2.54 to 2.95 Å, 3 Si (1 at 2.66, 1 at 2.96 and 1 at 3.04 Å) and 3 Al (1 at 2.73, 1 at 2.97 and 1 at 3.01 Å)", "Al2": "4 Os at 2.49 to 2.61 Å, 5 Si (1 at 2.57 and 4 at 2.90 to 3.26 Å) and 4 Al at 2.61 to 3.01 Å", "Si1": "6 Os at 2.48 to 2.58 Å, 2 Al at 2.57 and 2.90 Å and 2 Si at 2.85 and 2.89 Å", "Si2": "4 Os at 2.34 to 2.51 Å, 2 Si at 2.40 and 2.42 Å and 2 Al at 2.66 and 3.19 Å [1 more Si at 3.10 Å]", "Si3": "5 Os at 2.41 to 2.64 Å, 1 Si at 2.51 Å and 3 Al (1 at 2.96, 1 at 3.04 and 1 at 3.15 Å)"}, "lowest_mixture_of_other_formulas": [{"formula": "Os2Si3", "space_group": "Pbcn", "share_of_atoms": 0.625, "formation_energy_eV_per_atom": -0.449, "structure_is_from": "the Materials Project"}, {"formula": "OsAl2", "space_group": "I4/mmm", "share_of_atoms": 0.375, "formation_energy_eV_per_atom": -0.632, "structure_is_from": "the Materials Project"}], "energy_above_that_mixture_meV_per_atom": -22}, "notes_on_the_results": {"notes": ["With a gap as narrow as this crystal's, r²SCAN can put the wrong valley lowest, as it does in Ge.", "The relaxed crystal is itself among the listed phases, one built by analogy with a form of Fe₃Al₂Si₃.", "No moments survive from a start with parallel spins.", "The band gap is direct, at the zone-boundary point k = (0, 0.5, 0). Here k is in the reciprocal axes of the conventional cell."]}, "run_times": {"relaxation_and_ground_state": ["The learned potential PET-MAD, first guess at the structure, which DFT may not use (16 atoms): 8 s on 4 vCPUs (AMD EPYC).", "Our DFT code, r²SCAN single point, 2 runs (16 atoms): 4 s (45 k-points, spin-polarised) and 16 s (192 k-points) on 16 vCPUs.", "Our DFT code, r²SCAN single point (16 atoms, 60 k-points): 18 s on 4 vCPUs (Intel Xeon).", "Our DFT code, r²SCAN relaxation (16 atoms, 96 k-points, 7 steps): 13 s on 16 vCPUs (Intel Xeon).", "Our DFT code, r²SCAN single point with band energies, 2 runs (16 atoms, 120 k-points): 10 s (bands at 7 k-points) and 17 s (bands at 298 k-points) on 16 vCPUs (Intel Xeon).", "Our DFT code, r²SCAN+SOC single point with band energies (16 atoms, 60 k-points, bands at 13 k-points): 25 s on 16 vCPUs (Intel Xeon).", "Together these used 24 vCPU-minutes."]}}